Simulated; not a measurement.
{"formula": "Cs2NaYBr6", "space_group": "Fm-3m", "property": "Seebeck coefficient against doping and temperature", "of": {"carriers": "electrons"}, "method": {"name": "Boltzmann equation at a constant relaxation time, on r²SCAN's bands with spin–orbit coupling and without rVV10", "program": "The DFT code and BoltzTraP2 26.3.1", "known_error": "In our only tests with gaps over 1 eV in r²SCAN, on three oxides and TiCoSb, whose gaps reach 2.2 eV, it fell short of all 14 measured coefficients, typically by a third."}, "notes": ["BoltzTraP2 interpolated the bands from 24 k-points that symmetry leaves distinct, and misses further points near the edges by about 1 meV.", "Each mass is that of one parabolic band with as many electrons and the same conductivity or Seebeck coefficient.", "While one sign of carrier conducts, the coefficient depends on how the relaxation time changes with energy, and not on its length. The second set of values has scattering in proportion to the density of states, which in doped crystals missed measurements by more, nearly always falling short, and sometimes had the wrong sign.", "Doping only moves the Fermi level in the static crystal's bands, which is crude at 10²¹ per cm³. Phonon drag and polarons are left out, and whether the crystal can be so doped or so heated isn't calculated.", "The remaining notes are on the crystal's structure and ground state.", "The gap of a halide in r²SCAN+rVV10 is typically 25 to 35% too narrow, by our tests."], "caution": "Some of these results are doubtful; see the notes after them.", "structure": {"cell": {"a": 11.211}, "sites": [["Cs", "8c", 0.25, 0.25, 0.25], ["Na", "4a", 0, 0, 0], ["Y", "4b", 0.5, 0.5, 0.5], ["Br", "24e", 0.2532, 0, 0]], "relaxed_in": "r²SCAN+rVV10", "starting_structure": "a measured one from the Crystallography Open Database"}, "values": {"net_doping_per_cm3": [1e+18, 1e+19, 1e+20, 1e+21], "seebeck_coefficient_microvolt_per_K": {"300 K": [-665, -467, -276, -114], "600 K": [-753, -554, -357, -166], "900 K": [-789, -591, -392, -196]}, "seebeck_coefficient_with_scattering_by_density_of_states_microvolt_per_K": {"300 K": [-574, -378, -192, -61], "600 K": [-686, -488, -293, -117], "900 K": [-744, -546, -349, -162]}, "conductivity_over_relaxation_time_1e18_per_ohm_m_s": {"300 K": [0.015, 0.15, 1.5, 13], "600 K": [0.012, 0.12, 1.2, 10], "900 K": [0.009, 0.09, 0.9, 8.2]}, "fermi_level_above_the_conduction_band_bottom_eV": {"300 K": [-0.13, -0.07, 0.0, 0.08], "600 K": [-0.33, -0.21, -0.09, 0.05], "900 K": [-0.55, -0.37, -0.19, 0.0]}, "conductivity_mass_in_electron_masses": {"300 K": [1.9, 1.9, 1.9, 2.1], "600 K": [2.4, 2.4, 2.4, 2.7], "900 K": [3.1, 3.1, 3.1, 3.5]}, "seebeck_mass_in_electron_masses": {"300 K": [3.8, 3.8, 3.9, 4.2], "600 K": [3.7, 3.7, 3.7, 3.5], "900 K": [3.3, 3.3, 3.3, 3.1]}, "highest_power_factor_over_relaxation_time_1e10_W_per_m_K2_s": {"300 K": 18, "600 K": 29, "900 K": 31}, "doping_at_that_power_factor_per_cm3": {"300 K": 7e+20, "600 K": 8e+20, "900 K": 1e+21}, "seebeck_coefficient_at_that_power_factor_microvolt_per_K": {"300 K": -141, "600 K": -181, "900 K": -196}, "gap_of_these_bands_eV": 4.6}, "ground_state": {"method": "r²SCAN+rVV10", "program": "dft", "energy_above_hull_meV_per_atom": 0, "magnetic_order": "none"}, "notes_on_the_results": {"notes": ["The bands have a gap of 4.60 eV, against a gap of 4.71 eV without spin–orbit coupling.", "Within 0.3 eV of their bottom, the conduction bands have minima at Γ (one valley, shared by 2 bands) and at Γ (one valley, 0.06 eV higher).", "The highest power factor is sought among the dopings of 10¹⁷ to 10²¹ per cm³ that give the coefficient the carriers' own sign, and leave the Fermi level within 0.5 eV of the gap. At 900 K it is still rising at one of those limits."]}, "run_times": {"this_property": ["r²SCAN single point, 2 runs (10 atoms): 7 s (3×3×3 k-mesh) and 9 s (5×5×5 k-mesh) on 4 vCPUs (AMD EPYC).", "r²SCAN single point with band energies, 2 runs (10 atoms, 3×3×3 k-mesh): 7 s (bands at 2 k-points) and 9 s (bands at 20 k-points) on 4 vCPUs (AMD EPYC).", "r²SCAN+SOC single point with band energies, 2 runs (10 atoms, 3×3×3 k-mesh): 8 s (bands at 10 k-points) and 14 s (bands at 34 k-points) on 16 vCPUs (AMD EPYC).", "BoltzTraP2, band interpolation and Boltzmann transport (10 atoms, 13 bands, 24 irreducible k-points): 5 s on 4 vCPUs (AMD EPYC).", "BoltzTraP2, band interpolation and search for valleys (10 atoms, 13 bands, 24 irreducible k-points): 2 s on 4 vCPUs (AMD EPYC).", "Together these used 8.5 vCPU-minutes."]}}